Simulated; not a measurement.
{"formula": "Sr8Pt2Au3", "space_group": "Cmmm", "property": "optical response and colour of a metal", "method": {"name": "r²SCAN", "program": "dft", "known_error": "In our tests on 21 metals, its reflectance near 633 nm missed the measured one by 4 percentage points in the median, but by 19 to 28 in copper, TiN and AuAl₂, and in an earlier test by 38 in VN."}, "notes": ["The spectrum is that of independent particles, without local fields or spin–orbit coupling. The free electrons' damping isn't calculated, but taken as 0.1 eV. The transitions between bands are smeared by 0.1 eV, and their lifetimes, which would smooth peaks and dips, are left out.", "A reflectance is a flat surface's at normal incidence, and the colour is that of its mirror reflection in daylight. They and ε are means over polarisations. The film is free-standing and has that mean ε, and the sunlight is AM1.5G. The sphere is far smaller than the wavelength, and a value for a range is a mean over photon energy.", "r²SCAN puts the filled d bands of Au too high, so any transitions from them begin too low, in a true metal by some tenths of an eV.", "The lowest plasmon is taken as the first energy at which ε₁ rises through zero with an ε₂ under 2, or under 5 if that zero is sharp. The strongest peak of energy loss can lie far higher. Over 8 eV ε₁ often grazes zero, so the plasmon can be many eV wide, and another zero could have counted. Its energy hasn't been tested against measurement."], "values": {"unscreened_plasma_energy_of_free_electrons_eV": 2.27, "least_unscreened_plasma_energy_over_polarisations_eV": 2.12, "polarisation_of_plasmon_and_onset": "along b", "lowest_plasmon_eV": 9.85, "interband_onset_eV": null, "reflectance_percent": {"450 nm": 40, "550 nm": 57, "633 nm": 65, "650 nm": 66}, "permittivity_at_633_nm": {"ε1": -7.9, "ε2": 8.3}, "interband_ε2": {"0.5 eV": 61, "0.75 eV": 38, "1 eV": 25, "1.25 eV": 25, "1.5 eV": 20, "2 eV": 7.7, "3 eV": 3.9, "5 eV": 5.3}, "plasmonic_quality_−ε1/ε2_at_633_nm": 0.95, "colour_CIELAB": {"L*": 80, "a*": 1, "b*": 18, "C*": 18}, "sunlight_absorbed_by_an_opaque_piece_percent": 42, "daylight_through_a_10_nm_film_percent": 53, "width_of_hyperbolic_range_eV": 0.0, "absorption_of_a_small_sphere_in_water_um2_per_um3": {"400 to 700 nm": 43, "700 to 1350 nm": 6.5}, "mean_interband_ε2_from_800_to_2500_nm": 32}, "structure": {"cell": {"a": 10.65, "b": 14.974, "c": 5.274}, "sites": [["Sr", "4i", 0, 0.1291, 0], ["Sr", "4i", 0, 0.3739, 0], ["Sr", "8q", 0.2486, 0.3723, 0.5], ["Pt", "4j", 0, 0.2485, 0.5], ["Au", "2c", 0.5, 0, 0.5], ["Au", "4g", 0.2452, 0, 0]], "relaxed_in": "r²SCAN", "starting_structure": "a calculated one from the Alexandria database"}, "ground_state": {"method": "r²SCAN", "program": "dft", "energy_above_hull_meV_per_atom": 53, "magnetic_order": "none"}, "notes_on_the_results": {"notes": ["The free electrons' plasma energy is 2.27 eV (2.3 along a, 2.4 along b and 2.1 along c). The plasmon is given for light polarised along b, where the crystal conducts best. That polarisation's ε₁ first rises through zero at 0.91 eV, but with an ε₂ of 24 that is too damped to count as a plasmon. The lowest zero that is sharp, or has little loss, is the plasmon at 9.85 eV.", "Up to 8 eV, the mean ε₂ of the transitions between bands has a local peak of 5.4 at 5.2 eV. For light polarised along b, the ε₂ of the transitions between bands is already over 1 at 0.3 eV, the lowest energy that is looked at, so no onset is given. A clear window, in which it stays under 1 just above the plasmon, is looked for only where the plasmon lies under 5 eV.", "At 633 nm, depending on the polarisation, it reflects 66% along a, 64% along b and 64% along c, a contrast of 3 points by the unrounded values.", "Between 0.5 and 5 eV, a small sphere of it in water absorbs with its most prominent peak at 2.68 eV, where its cross-section for each volume is 66 μm² per μm³ and ε is −2.5 + 2.8i for the polarisation that absorbs most. The sphere's plasmon needs ε₁ near −3.5 and a small ε₂.", "From 3.02 eV to 3.62 eV, ε₁ is negative for one polarisation and positive for another, and that is the widest of several such stretches. But to count as hyperbolic it has to be larger in size than ε₂ in both, and no such range is 0.05 eV wide. Within that stretch it comes nearest at 3.19 eV, where ε is 0.72 + 3.0i along a, −1.3 + 3.7i along b and 0.99 + 2.8i along c."]}, "run_times": {"this_property": ["r²SCAN single point with independent-particle optics (13 atoms, 128 k-points, 252 bands, k·p interpolation between the k-points): 5.6 min on 4 vCPUs (Intel Xeon)."]}}